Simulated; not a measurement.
{"formula": "NaLa2TaO6", "space_group": "P2_1/c", "property": "Seebeck coefficient against doping and temperature", "of": {"carriers": "electrons"}, "method": {"name": "Boltzmann equation at a constant relaxation time, on HSE06's bands with spin–orbit coupling, as our own script fitted them to its levels and r²SCAN's", "program": "The DFT code and BoltzTraP2 26.3.1", "known_error": "In our only tests with gaps over 1 eV in r²SCAN, on three oxides and TiCoSb, whose gaps reach 2.2 eV, it fell short of all 14 measured coefficients, typically by a third."}, "notes": ["BoltzTraP2 interpolated the bands from 184 k-points that symmetry leaves distinct, and misses further points near the edges by about 2 meV.", "Each mass is that of one parabolic band with as many electrons and the same conductivity or Seebeck coefficient.", "The values without an axis are for grains of all orientations side by side. In so low a symmetry the axes are the conductivity's principal ones, which are found anew at each doping and temperature.", "While one sign of carrier conducts, the coefficient depends on how the relaxation time changes with energy, and not on its length. The second set of values has scattering in proportion to the density of states, which in doped crystals missed measurements by more, nearly always falling short, and sometimes had the wrong sign.", "The highest power factor is sought among the dopings of 10¹⁷ to 10²¹ per cm³ that give the coefficient the carriers' own sign, and leave the Fermi level within 0.5 eV of the gap.", "Doping only moves the Fermi level in the static crystal's bands, which is crude at 10²¹ per cm³. Phonon drag and polarons are left out, and whether the crystal can be so doped or so heated isn't calculated.", "The remaining notes are on the crystal's structure and ground state.", "In a wide-gap oxide of Ti, V, Nb, Ta, Mo or W, the gap in r²SCAN is typically 0 to 15% below the measured edge of absorption, by our tests."], "values": {"net_doping_per_cm3": [1e+18, 1e+19, 1e+20, 1e+21], "seebeck_coefficient_microvolt_per_K": {"300 K": [-536, -340, -166, -68], "600 K": [-674, -476, -284, -124], "900 K": [-742, -544, -348, -163]}, "seebeck_coefficient_with_scattering_by_density_of_states_microvolt_per_K": {"300 K": [-467, -269, -81, 42], "600 K": [-579, -381, -186, -13], "900 K": [-652, -454, -256, -68]}, "seebeck_coefficient_by_axis_microvolt_per_K": {"best conducting": {"300 K": [-545, -349, -176, -76], "600 K": [-681, -483, -291, -124], "900 K": [-742, -544, -347, -158]}, "second": {"300 K": [-523, -326, -151, -43], "600 K": [-654, -456, -264, -107], "900 K": [-728, -530, -334, -153]}, "third": {"300 K": [-534, -337, -158, -77], "600 K": [-685, -487, -298, -152], "900 K": [-767, -569, -373, -194]}}, "conductivity_over_relaxation_time_1e18_per_ohm_m_s": {"300 K": [0.021, 0.21, 1.8, 8.4], "600 K": [0.0099, 0.098, 0.92, 6.0], "900 K": [0.0056, 0.056, 0.54, 4.2]}, "conductivity_over_relaxation_time_by_axis_1e18_per_ohm_m_s": {"best conducting": {"300 K": [0.034, 0.34, 3.0, 16], "600 K": [0.017, 0.17, 1.6, 11], "900 K": [0.0098, 0.098, 0.95, 7.5]}, "second": {"300 K": [0.02, 0.2, 1.6, 6.0], "600 K": [0.0082, 0.082, 0.75, 4.3], "900 K": [0.0043, 0.043, 0.41, 3.0]}, "third": {"300 K": [0.0092, 0.091, 0.78, 3.3], "600 K": [0.0043, 0.043, 0.4, 2.7], "900 K": [0.0027, 0.027, 0.26, 2.1]}}, "fermi_level_above_the_conduction_band_bottom_eV": {"300 K": [-0.1, -0.04, 0.03, 0.13], "600 K": [-0.29, -0.17, -0.05, 0.09], "900 K": [-0.51, -0.33, -0.15, 0.04]}, "conductivity_mass_in_electron_masses": {"300 K": [1.3, 1.3, 1.6, 3.3], "600 K": [2.8, 2.9, 3.1, 4.7], "900 K": [5.1, 5.1, 5.2, 6.7]}, "seebeck_mass_in_electron_masses": {"300 K": [1.4, 1.4, 1.5, 2.3], "600 K": [2.0, 2.0, 2.1, 2.4], "900 K": [2.3, 2.3, 2.3, 2.3]}, "highest_power_factor_over_relaxation_time_1e10_W_per_m_K2_s": {"300 K": 5.1, "600 K": 10, "900 K": 11}, "doping_at_that_power_factor_per_cm3": {"300 K": 2e+20, "600 K": 5e+20, "900 K": 7e+20}, "seebeck_coefficient_at_that_power_factor_microvolt_per_K": {"300 K": -125, "600 K": -170, "900 K": -186}, "gap_of_these_bands_eV": 5.69}, "structure": {"cell": {"a": 5.692, "b": 5.975, "c": 9.882, "beta": 124.32}, "sites": [["Na", "2a", 0, 0, 0], ["La", "4e", 0.2293, 0.0587, 0.7456], ["Ta", "2d", 0.5, 0, 0.5], ["O", "4e", 0.1634, 0.1753, 0.4489], ["O", "4e", 0.2615, 0.7226, 0.4304], ["O", "4e", 0.3884, 0.0521, 0.2718]], "relaxed_in": "r²SCAN", "starting_structure": "a calculated one from the Materials Project"}, "ground_state": {"method": "r²SCAN", "program": "dft", "energy_above_hull_meV_per_atom": 0, "magnetic_order": "none"}, "notes_on_the_results": {"notes": ["The bands are r²SCAN's, corrected by a fit to HSE06's own levels at 50 k-points. Near the edges the fit misses a point that is left out of it by about 14 meV, on average.", "The bands have a gap of 5.69 eV, against a gap of 4.53 eV in r²SCAN with spin–orbit coupling. HSE06 places f bands only roughly, so these results would be unreliable if the narrow f bands of La lay near a band edge, which this calculation doesn't tell.", "Within 0.3 eV of their bottom, the conduction bands have minima at the zone-boundary point k = (0.5, 0, 0) (one valley), at the zone-boundary point k = (0.5, 0, 0) (one valley, 0.15 eV higher) and at the zone-boundary point k = (0.5, 0.5, −0.5) (one valley, 0.24 eV higher). Here k is in the reciprocal axes of the conventional cell. Near the conduction band's bottom the fit misses one of HSE06's own levels by 29 meV, so a valley there may be only the fit's, and the electrons' masses and coefficients may be well off. Valleys with a barrier of under 15 meV between them count as one."]}, "run_times": {"this_property": ["r²SCAN+SOC single point with band energies, 7 runs (20 atoms, 36 k-points): from 16 s (bands at 8 k-points) to 41 s (bands at 57 k-points) on 16 vCPUs (AMD EPYC), summing to 3.5 min.", "Gaussian-process model of a hybrid's correction to the bands, 4 runs: 2 to 3 s each on 4 vCPUs (AMD EPYC), summing to 10 s.", "HSE06+SOC single point with band energies, 4 runs (20 atoms, 18 k-points, light settings): from 65 s to 83 s (both of those: bands at 9 k-points) on 32 vCPUs (AMD EPYC), summing to 5.0 min.", "BoltzTraP2, band interpolation and Boltzmann transport (20 atoms, 21 bands, 184 irreducible k-points): 7 s on 4 vCPUs (AMD EPYC).", "BoltzTraP2, band interpolation and search for valleys (20 atoms, 21 bands, 184 irreducible k-points): 3 s on 4 vCPUs (AMD EPYC).", "Together these used 3.6 vCPU-hours."]}}